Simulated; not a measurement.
{"material": "amorphous Ti₀.₇Si₀.₃O₂ on monolayer MoS₂", "family": "amorphous insulators on monolayer channels", "design": {"channel": "MoS2", "host": "Ti", "guest": "Si", "share": 0.3, "nitrogen": 0}, "what": "one cell of amorphous Ti₀.₇Si₀.₃O₂", "formula": "Ti25O72Si11", "method": "Quenched from the melt with the learned potential PET-MAD, which also gave the vibrations, and relaxed with its cell in r²SCAN (our DFT code). The gap with vibrations is from one snapshot, so its difference from the gap at rest is noisy. A gap is at Γ. It passes over one filled level for every 20 anions, and up to as many empty ones that are spread over fewer than ten atoms. The number of empty levels that are passed over is 1 in r²SCAN, 2 in HSE06, and in dielectric-dependent PBE0 0 at rest and 4 in the snapshot. So those four gaps may not all end on the same level. With no empty level passed over in each, and the same filled ones, the gaps would be 3.61, 4.84, 6.47 and 6.28 eV. Our DFT code is version 0.2.0, and VASP is version 6.6.1, in our patched build r10. PET-MAD gives forces in two ways, as the gradient of its energy and by a quicker direct prediction, which needn't agree with it. This cell was quenched with the gradient, and the glasses in the method's own check against measurements with the direct forces. The optical permittivity is from r²SCAN in VASP.", "check_against_measurements": {"summary": "This method failed its check, against 20 barriers for holes by photoemission on MoS₂ and WS₂ of one or more layers. A change of insulator was 1.31 eV off (root mean square), where 0.5 was allowed and predicting no change gives 1.28. The values were 1.0 eV off, and the worst, one each of TiO₂ and ZnO, 2.5 eV. Three changes of channel on silica were 0.95 eV off, against 0.57. Six conduction edges by internal photoemission were from 0.4 eV too low to 1.4 eV too high. These figures are from before hydrogen was tethered to the anions in the melt. The channel's gap, which the barrier for electrons subtracts, is unchecked, as are the density, the permittivity and the bonds.", "properties": {}}, "caveats": ["By our own rule, a cell is partly crystallised if its cations' strongest Bragg peak is over half a perfect crystal's. Glassy ones have 0.15 to 0.4 of it, and some lie between.", "The hybrid's gaps of these glasses can miss those of real films by about 2 eV either way. Silica's is 9.9 eV against a measured 8.9 (Afanas'ev and Stesmans, 2000)."], "quench_ps": 13.8, "partly_crystallised": false, "density_g_cm3": 2.41, "optical_permittivity_zz": 2.979, "gap_ev": {"r2scan": 3.66, "hse06": 4.94, "dielectric_dependent_pbe0": 6.471, "dielectric_dependent_pbe0_with_vibrations": 6.531}, "cations": {"Si": {"anions_around": 4.0, "median_bond_angstrom": 1.627}, "Ti": {"anions_around": 4.44, "median_bond_angstrom": 1.83}}, "largest_force_left_ev_angstrom": 0.051, "structure_from_learned_potential": {"lattice_angstrom": [[12.165, 0.0, 0.0], [0.0, 12.165, 0.0], [0.0, 0.0, 12.165]], "sites_fractional": [["Ti", 0.4132, 0.0345, 0.6815], ["O", 0.8054, 0.6476, 0.1392], ["O", 0.9524, 0.1455, 0.494], ["Ti", 0.1206, 0.7895, 0.2142], ["Ti", 0.2366, 0.8415, 0.8193], ["Ti", 0.1676, 0.6073, 0.7806], ["O", 0.8757, 0.7589, 0.3699], ["Ti", 0.7468, 0.8569, 0.3672], ["Ti", 0.8668, 0.2217, 0.2269], ["O", 0.2022, 0.4493, 0.307], ["Si", 0.6408, 0.0878, 0.3096], ["O", 0.5782, 0.3151, 0.5565], ["O", 0.6515, 0.9879, 0.397], ["Si", 0.236, 0.9891, 0.0598], ["Ti", 0.4965, 0.0134, 0.0826], ["Si", 0.5791, 0.8098, 0.946], ["Ti", 0.0422, 0.7923, 0.666], ["O", 0.0849, 0.8885, 0.793], ["Ti", 0.0304, 0.4288, 0.9699], ["O", 0.5418, 0.0508, 0.7623], ["O", 0.8614, 0.5524, 0.563], ["O", 0.1239, 0.5019, 0.8794], ["O", 0.765, 0.1284, 0.2855], ["Ti", 0.2047, 0.9593, 0.5003], ["O", 0.1907, 0.31, 0.7397], ["O", 0.1569, 0.0968, 0.0749], ["Si", 0.2508, 0.2062, 0.7961], ["O", 0.9319, 0.0584, 0.6951], ["O", 0.7535, 0.3914, 0.6663], ["O", 0.6641, 0.9002, 0.8957], ["O", 0.8012, 0.3572, 0.2259], ["O", 0.0018, 0.2256, 0.2906], ["O", 0.5155, 0.7413, 0.8487], ["O", 0.6668, 0.7973, 0.4666], ["Ti", 0.8848, 0.6931, 0.8097], ["O", 0.4868, 0.0192, 0.5554], ["O", 0.7647, 0.3468, 0.4547], ["O", 0.6442, 0.726, 0.026], ["O", 0.2942, 0.833, 0.4677], ["Ti", 0.5009, 0.5676, 0.3025], ["O", 0.3786, 0.8809, 0.7554], ["O", 0.7284, 0.9762, 0.6161], ["O", 0.9735, 0.0849, 0.9192], ["O", 0.1884, 0.7514, 0.6815], ["Ti", 0.1146, 0.3889, 0.6419], ["O", 0.2763, 0.2335, 0.9255], ["O", 0.0815, 0.8692, 0.3361], ["O", 0.2353, 0.6028, 0.4629], ["O", 0.9954, 0.7267, 0.531], ["Si", 0.6885, 0.7094, 0.1507], ["O", 0.1581, 0.1104, 0.7867], ["O", 0.7533, 0.1852, 0.5942], ["Si", 0.8548, 0.478, 0.6737], ["O", 0.4043, 0.6897, 0.6505], ["O", 0.2973, 0.2969, 0.1784], ["Ti", 0.6112, 0.9239, 0.5522], ["O", 0.2689, 0.0036, 0.6175], ["O", 0.3969, 0.4906, 0.2305], ["O", 0.494, 0.8752, 0.0265], ["O", 0.969, 0.5385, 0.0516], ["O", 0.0036, 0.74, 0.1383], ["O", 0.8625, 0.1887, 0.0849], ["Ti", 0.5183, 0.3117, 0.4203], ["O", 0.3525, 0.0451, 0.0968], ["O", 0.9306, 0.3346, 0.9092], ["O", 0.5713, 0.1937, 0.3553], ["O", 0.9722, 0.4151, 0.6835], ["O", 0.1854, 0.6646, 0.2634], ["Ti", 0.977, 0.8554, 0.4411], ["Ti", 0.3388, 0.7001, 0.5095], ["Ti", 0.7411, 0.4312, 0.3368], ["Ti", 0.2172, 0.2345, 0.0628], ["O", 0.4465, 0.6534, 0.4082], ["O", 0.3776, 0.338, 0.3797], ["Si", 0.165, 0.5682, 0.3548], ["Ti", 0.0355, 0.0332, 0.7974], ["O", 0.0673, 0.9142, 0.5601], ["Si", 0.3154, 0.39, 0.2703], ["O", 0.2458, 0.7076, 0.8745], ["Si", 0.919, 0.6604, 0.0716], ["O", 0.3595, 0.1678, 0.7309], ["O", 0.5816, 0.44, 0.3538], ["O", 0.1134, 0.3172, 0.5109], ["Si", 0.4669, 0.7785, 0.7289], ["O", 0.8249, 0.5601, 0.7749], ["O", 0.892, 0.806, 0.718], ["Ti", 0.0674, 0.1976, 0.426], ["O", 0.1891, 0.5187, 0.663], ["O", 0.8932, 0.7207, 0.9551], ["O", 0.2429, 0.9382, 0.9367], ["O", 0.7563, 0.1484, 0.8654], ["O", 0.0248, 0.6587, 0.7628], ["O", 0.0352, 0.5586, 0.3844], ["O", 0.2026, 0.8872, 0.1395], ["Ti", 0.6429, 0.0482, 0.8647], ["O", 0.7024, 0.8187, 0.2257], ["O", 0.1082, 0.3326, 0.0533], ["O", 0.6007, 0.6279, 0.2131], ["Ti", 0.8765, 0.1958, 0.9384], ["Ti", 0.8458, 0.0691, 0.5759], ["Si", 0.7127, 0.3075, 0.573], ["O", 0.8025, 0.5586, 0.3528], ["O", 0.5746, 0.0409, 0.2059], ["O", 0.5629, 0.0956, 0.9823], ["O", 0.8625, 0.9516, 0.4462], ["O", 0.5645, 0.8304, 0.6584], ["O", 0.1692, 0.0846, 0.4237], ["Ti", 0.9124, 0.6194, 0.4414]]}, "structure_after_r2scan": {"lattice_angstrom": [[12.257, 0.088, -0.301], [0.088, 12.225, -0.365], [-0.301, -0.365, 12.238]], "sites_fractional": [["Ti", 0.432, 0.0581, 0.6651], ["O", 0.7988, 0.6478, 0.132], ["O", 0.9501, 0.1412, 0.504], ["Ti", 0.1152, 0.79, 0.2288], ["Ti", 0.2347, 0.8274, 0.8437], ["Ti", 0.164, 0.599, 0.7963], ["O", 0.868, 0.7526, 0.385], ["Ti", 0.7416, 0.8514, 0.3757], ["Ti", 0.8739, 0.2098, 0.2271], ["O", 0.2037, 0.449, 0.2952], ["Si", 0.6496, 0.0827, 0.2986], ["O", 0.5786, 0.3248, 0.5355], ["O", 0.6597, 0.9975, 0.3963], ["Si", 0.232, 0.9829, 0.0853], ["Ti", 0.4912, 0.0131, 0.0798], ["Si", 0.5891, 0.8266, 0.9336], ["Ti", 0.0429, 0.7836, 0.6814], ["O", 0.0843, 0.887, 0.8042], ["Ti", 0.0256, 0.4316, 0.9763], ["O", 0.5451, 0.0689, 0.7724], ["O", 0.8691, 0.5455, 0.5579], ["O", 0.113, 0.4958, 0.8855], ["O", 0.7722, 0.1171, 0.2742], ["Ti", 0.206, 0.9466, 0.507], ["O", 0.1751, 0.2993, 0.756], ["O", 0.1567, 0.0941, 0.0935], ["Si", 0.2466, 0.1946, 0.7929], ["O", 0.9252, 0.053, 0.6957], ["O", 0.754, 0.3967, 0.6526], ["O", 0.6724, 0.9241, 0.9103], ["O", 0.8085, 0.3447, 0.2193], ["O", 0.004, 0.2139, 0.3037], ["O", 0.5482, 0.766, 0.8156], ["O", 0.6509, 0.811, 0.4686], ["Ti", 0.8837, 0.6956, 0.813], ["O", 0.5055, 0.0745, 0.5461], ["O", 0.7614, 0.3415, 0.4411], ["O", 0.6458, 0.742, 0.0171], ["O", 0.291, 0.8233, 0.4548], ["Ti", 0.5042, 0.5643, 0.2761], ["O", 0.3611, 0.8611, 0.7818], ["O", 0.7204, 0.9826, 0.6185], ["O", 0.9997, 0.1125, 0.9061], ["O", 0.1846, 0.7349, 0.705], ["Ti", 0.1116, 0.3823, 0.6549], ["O", 0.2673, 0.2067, 0.926], ["O", 0.0739, 0.8629, 0.3556], ["O", 0.2465, 0.5959, 0.4605], ["O", 0.9968, 0.7209, 0.5398], ["Si", 0.6824, 0.7106, 0.1409], ["O", 0.167, 0.091, 0.7587], ["O", 0.7479, 0.1882, 0.5819], ["Si", 0.8558, 0.4796, 0.6681], ["O", 0.4189, 0.7032, 0.6296], ["O", 0.2988, 0.2929, 0.1663], ["Ti", 0.6039, 0.9515, 0.5413], ["O", 0.3001, 0.9905, 0.6089], ["O", 0.3922, 0.4882, 0.2112], ["O", 0.489, 0.8831, 0.0003], ["O", 0.9724, 0.545, 0.0622], ["O", 0.9926, 0.7479, 0.1529], ["O", 0.8872, 0.1755, 0.0859], ["Ti", 0.5272, 0.3169, 0.3956], ["O", 0.3529, 0.0307, 0.1226], ["O", 0.9153, 0.3453, 0.9176], ["O", 0.5788, 0.1935, 0.3309], ["O", 0.9696, 0.4136, 0.6883], ["O", 0.1795, 0.663, 0.2684], ["Ti", 0.9757, 0.8488, 0.4587], ["Ti", 0.3533, 0.6969, 0.4893], ["Ti", 0.7455, 0.4248, 0.325], ["Ti", 0.2077, 0.2269, 0.0591], ["O", 0.4552, 0.6494, 0.3862], ["O", 0.3854, 0.3461, 0.364], ["Si", 0.1666, 0.5657, 0.3531], ["Ti", 0.0412, 0.0323, 0.7895], ["O", 0.077, 0.9044, 0.5768], ["Si", 0.3165, 0.3923, 0.2568], ["O", 0.2427, 0.693, 0.8968], ["Si", 0.9141, 0.6641, 0.0767], ["O", 0.3566, 0.1776, 0.7272], ["O", 0.5872, 0.4396, 0.3269], ["O", 0.1145, 0.3087, 0.5215], ["Si", 0.4603, 0.801, 0.7174], ["O", 0.8217, 0.5665, 0.7662], ["O", 0.8923, 0.8039, 0.7235], ["Ti", 0.0653, 0.1858, 0.4399], ["O", 0.1908, 0.5069, 0.6774], ["O", 0.8918, 0.7204, 0.9609], ["O", 0.2338, 0.9264, 0.9633], ["O", 0.758, 0.1558, 0.8814], ["O", 0.0216, 0.6559, 0.7738], ["O", 0.0399, 0.5568, 0.3845], ["O", 0.1948, 0.8896, 0.1653], ["Ti", 0.6378, 0.0686, 0.8855], ["O", 0.6969, 0.8115, 0.233], ["O", 0.1013, 0.3284, 0.0511], ["O", 0.5922, 0.6273, 0.1844], ["Ti", 0.8863, 0.2029, 0.9428], ["Ti", 0.8414, 0.0699, 0.5747], ["Si", 0.7118, 0.3101, 0.5574], ["O", 0.8057, 0.5523, 0.346], ["O", 0.5861, 0.0181, 0.1973], ["O", 0.5484, 0.1113, 0.9962], ["O", 0.86, 0.9455, 0.4608], ["O", 0.507, 0.8947, 0.6424], ["O", 0.1643, 0.0706, 0.4391], ["Ti", 0.9159, 0.6127, 0.4424]]}, "run_times": ["r²SCAN and HSE06 on the channel in our DFT code, 2 runs (3 to 12 atoms): 8 to 30 s each on 16 vCPUs (AMD EPYC, Intel Xeon).", "melt and quench of the film with PET-MAD, 16 runs (132 atoms): 2,001 to 2,601 s each on 4 vCPUs (AMD EPYC).", "relaxation of the sheet on the film with PET-MAD and D3, 16 runs (168 atoms): 571 to 911 s each on 4 vCPUs (AMD EPYC).", "r²SCAN+rVV10 relaxation of the stack in our DFT code, 16 runs (168 atoms): 74 to 304 s each on 16 vCPUs (AMD EPYC, Intel Xeon).", "melt, quench and vibrations of the glass with PET-MAD, on its energy's gradient, 6 runs (108 atoms): 2,874 to 3,163 s each on 4 vCPUs (Intel Xeon).", "r²SCAN relaxation of the glass in our DFT code, 6 runs (108 atoms): 190 to 304 s each on 16 vCPUs (AMD EPYC).", "levels of the glass in our DFT code, once with HSE06 and twice with dielectric-dependent PBE0, 6 runs (108 atoms): 334 to 1,108 s each on 16 vCPUs (AMD EPYC, Intel Xeon)."]}